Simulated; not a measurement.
{"formula": "HoIrIn", "space_group": "P-62m", "property": "orbital make-up of the electronic states", "method": {"name": "r²SCAN, with Löwdin's projections of the states", "program": "our DFT code", "known_error": "In our tests on 61 crystals, our DFT code and VASP agreed within 0.05 eV on a centre and 1 point on a share nine times in ten, but another choice of orbitals often changes a share by 10 to 60% of itself, and typically moves a centre by 0.1 eV, or by 0.3 for an early metal's d and 0.7 for a metal's p."}, "notes": ["Our DFT code projects the states on free atoms' orbitals, made orthogonal by Löwdin's method, and our own script averages over energy, so counts and shares are approximate.", "A shell's centre is the mean energy of the middle 80% of its filled states, over all its element's atoms, and its marks are the means around their 10% and 90% points. Its count includes its share of the bonds, so a formally empty shell has one too.", "Energies are from the Fermi level, and states are counted down to −12 eV, or −17 for Ho 5d, In 5s and In 5p. A shell may have gaps between its marks, so its centre is a mean and needn't be a level. Weight in a distant band can pull a mark far out, and the centre too.", "Densities of states are of both spins, and are converged to about 5%, except beside narrow peaks and in dips. Those at the Fermi level are averaged over about 0.1 eV, so beside a steep edge they take in its tail.", "The rest of the states lies in shells that aren't named, such as most elements' outer s, or in no orbital, as between the atoms. Most metals' empty p shells aren't projected on, so their neighbours' counts and shares take in part of that weight.", "The d shell of Ho is wide enough to take in part of the neighbours' states, so its weight in the filled states and at the Fermi level can be too high.", "These states are calculated without spin–orbit coupling, which would split In 5p and Ir 5d.", "The remaining notes are on the crystal's structure and ground state.", "Ho is calculated as trivalent, with its 4f electrons held in the core, so their moment and levels are left out. Its PAW file is pslibrary's, regenerated with an added f projector that was set by agreement with VASP.", "The ground state's values with spin–orbit coupling are our DFT code's without it, plus the changes that VASP finds in r²SCAN, since our DFT code can't add it with our PAW files that hold 4f electrons in the core."], "structure": {"cell": {"a": 7.432, "c": 3.932}, "sites": [["Ho", "3f", 0.4057, 0, 0], ["Ir", "1a", 0, 0, 0], ["Ir", "2d", "1/3", "2/3", 0.5], ["In", "3g", 0.7432, 0, 0.5]], "relaxed_in": "r²SCAN", "starting_structure": "a calculated one from the Materials Project"}, "values": {"filled_shells": {"Ho 5d": {"electrons_per_atom": 2.1, "centre_eV": -2.7, "lower_mark_eV": -5.7, "upper_mark_eV": -0.5}, "Ir 5d": {"electrons_per_atom": 8.2, "centre_eV": -2.39, "lower_mark_eV": -3.7, "upper_mark_eV": -1.3}, "In 5s": {"electrons_per_atom": 1.1, "centre_eV": -6.19, "lower_mark_eV": -8.3, "upper_mark_eV": -2.1}, "In 5p": {"electrons_per_atom": 2.1, "centre_eV": -3.07, "lower_mark_eV": -6.1, "upper_mark_eV": -0.4}}, "states_at_the_fermi_level_per_eV_per_atom": 0.59, "mean_states_per_eV_per_atom_in_ranges_from_the_fermi_level": {"−1.5 to 0 eV": 0.55, "−0.3 to 0 eV": 0.58, "0 to 0.3 eV": 0.63, "0 to 1.5 eV": 0.5}, "shares_at_the_fermi_level_percent": {"Ho 5d": 34, "In 5p": 29, "Ir 5d": 25, "In 5s": 3, "the rest": 9}, "states_at_the_fermi_level_per_eV_per_atom_of_its_element": {"Ho 5d": 0.61, "Ir 5d": 0.44, "In 5s": 0.044, "In 5p": 0.51}}, "ground_state": {"method": "r²SCAN", "program": "our DFT code", "energy_above_hull_meV_per_atom": 0, "magnetic_order_without_4f_moments": "none"}, "notes_on_the_results": {"notes": ["Within 1.5 eV of the Fermi level the density of states, per eV and atom and averaged over about 0.1 eV, is highest (1.01) at −1.40 eV. Within 1.5 eV of the Fermi level it is lowest (0.20) at the upper end of that range."]}, "run_times": {"this_property": ["Our DFT code, r²SCAN single point with density of states (9 atoms, 324 k-points, 1,700-point k-mesh for the density of states): 27 s on 16 vCPUs (AMD EPYC)."]}}